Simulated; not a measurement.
{"formula": "KLiTcBr6", "space_group": "P-31c", "property": "orbital make-up of the electronic states", "method": {"name": "r²SCAN+rVV10, with Löwdin's projections of the states", "program": "our DFT code", "known_error": "In our tests on 61 crystals, our DFT code and VASP agreed within 0.05 eV on a centre and 1 point on a share nine times in ten, but another choice of orbitals often changes a share by 10 to 60% of itself, and typically moves a centre by 0.1 eV, or by 0.3 for an early metal's d and 0.7 for a metal's p."}, "notes": ["Our DFT code projects the states on free atoms' orbitals, made orthogonal by Löwdin's method, and our own script averages over energy, so counts and shares are approximate.", "A shell's centre is the mean energy of the middle 80% of its filled states, over all its element's atoms, and its marks are the means around their 10% and 90% points. Its count includes its share of the bonds, so a formally empty shell has one too.", "Energies are from the valence-band top, and states are counted down to −12 eV, or −17 for K 3p and Br 4p. A shell may have gaps between its marks, so its centre is a mean and needn't be a level. Weight in a distant band can pull a mark far out, and the centre too.", "The shares of the highest filled and the lowest empty state are means over any states that are degenerate with them. Those within 0.3 eV can differ, since a flatter band nearby can outweigh that state.", "The rest of the states lies in shells that aren't named, such as most elements' outer s, or in no orbital, as between the atoms. Most metals' empty p shells aren't projected on, so their neighbours' counts and shares take in part of that weight.", "These states are calculated without spin–orbit coupling, which would split Br 4p.", "The remaining notes are on the crystal's structure and ground state.", "Without a U, the gap in r²SCAN+rVV10 of a compound with moments on an open d shell can be several times too narrow.", "r²SCAN+rVV10 can choose the wrong magnetic order, or give one to a crystal that really has none."], "values": {"filled_shells": {"K 3p": {"electrons_per_atom": 6.0, "centre_eV": -12.1, "lower_mark_eV": -12.1, "upper_mark_eV": -12.1}, "Tc 4d": {"electrons_per_atom": 5.3, "centre_eV": -2.63, "lower_mark_eV": -3.7, "upper_mark_eV": -0.2}, "Br 4p": {"electrons_per_atom": 5.4, "centre_eV": -1.6, "lower_mark_eV": -3.5, "upper_mark_eV": -0.3}}, "shares_within_0.3_eV_of_the_valence_band_top_percent": {"Br 4p": 77, "Tc 4d": 22, "the rest": 1}, "shares_within_0.3_eV_of_the_conduction_band_bottom_percent": {"Tc 4d": 78, "Br 4p": 19, "the rest": 3}, "shares_of_the_highest_filled_state_percent": {"Br 4p": 74, "Tc 4d": 26, "the rest": 1}, "shares_of_the_lowest_empty_state_percent": {"Tc 4d": 81, "Br 4p": 16, "the rest": 3}}, "structure": {"cell": {"a": 6.772, "c": 13.912}, "sites": [["K", "2b", 0, 0, 0], ["Li", "2c", "1/3", "2/3", 0.25], ["Tc", "2d", "2/3", "1/3", 0.25], ["Br", "12i", 0.0187, 0.3768, 0.6447]], "relaxed_in": "r²SCAN+rVV10", "starting_structure": "a calculated one from the Alexandria database"}, "ground_state": {"method": "r²SCAN+rVV10", "program": "our DFT code", "energy_above_hull_meV_per_atom": 52, "magnetic_order": "antiferromagnetic"}, "notes_on_the_results": {"notes": ["The highest energy at which K 3p holds most of the states is −12.07 eV, and the next band begins 8.15 eV above that."]}, "run_times": {"this_property": ["Our DFT code, r²SCAN+rVV10 single point with density of states (36 atoms, 36 k-points, 160-point k-mesh for the density of states, spin-polarised): 6.9 min on 16 vCPUs (Intel Xeon)."]}}